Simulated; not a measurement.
{"formula": "CdZn3Se4", "space_group": "P-43m", "property": "spin–orbit splittings at the band edges", "method": {"name": "r²SCAN with spin–orbit coupling", "program": "dft", "known_error": "In our tests on 11 semiconductors with no atom heavier than tellurium, r²SCAN's split-off energies were typically 5% under the measured ones (in Carrier and Wei, arXiv:cond-mat/0403409), while its gaps are usually too narrow, and its spin splittings have had only one test against measurement (Sakano et al., arXiv:1205.3005)."}, "notes": ["The bands, and so the gap, were made self-consistent with spin–orbit coupling, with no atom moved.", "The remaining notes are on the crystal's structure and ground state.", "The gap in r²SCAN is typically 20 to 30% too narrow, by our tests."], "caution": "The crystal's structure or ground state is in some doubt; see the notes after the results.", "structure": {"cell": {"a": 5.783}, "sites": [["Cd", "1a", 0, 0, 0], ["Zn", "3c", 0, 0.5, 0.5], ["Se", "4e", 0.2615, 0.2615, 0.2615]], "relaxed_in": "r²SCAN", "starting_structure": "a calculated one from the Materials Project"}, "values": {"r²SCAN_gap_without_the_coupling_eV": 1.57, "r²SCAN_gap_with_the_coupling_eV": 1.45, "valence_top_at": "Γ", "conduction_bottom_at": "Γ", "valence_split_off_energy_eV": 0.37, "valence_spin_splitting_meV": 0, "conduction_spin_splitting_meV": 0, "conduction_spin_splitting_coefficient_α_eV_Å": "under 0.05"}, "measured": ["Measured on Zn3CdSe4 (alloy, F-43m): band gap 2.46 eV (film, 15 K, photoluminescence)."], "ground_state": {"method": "r²SCAN", "program": "dft", "energy_above_hull_meV_per_atom": 14, "magnetic_order": "none"}, "notes_on_the_results": {"notes": ["Without the coupling, the valence edge at Γ is a threefold level. With it, the edge there is fourfold, counting spins, and a twofold level lies 366 meV lower, which is the split-off energy.", "Without the coupling, the conduction edge isn't a threefold level that lies clear of the other bands, so it gets no split-off energy.", "Spins at the valence edge: the band's two branches lie within 1 meV of each other. At Γ the level is fourfold, or nearly, so no one Rashba coefficient describes it.", "Spins at the conduction edge: the band's two branches lie within 1 meV of each other. Near Γ they have no splitting that is linear in k, or one with a coefficient under 0.05 eV Å.", "The remaining notes are on the crystal's structure and ground state.", "Learned potentials relaxed some other structures of this formula and put them higher, and DFT didn't calculate them, so one may still be lower."]}, "run_times": {"this_property": ["r²SCAN+SOC single point with band energies (8 atoms, 54 k-points, with a search for the band edges): 39 s on 16 vCPUs (AMD EPYC)."]}}